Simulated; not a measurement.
{"formula": "NiUSe3", "space_group": "Pnma", "property": "plasma frequency and Fermi velocity", "method": {"name": "r²SCAN", "program": "The DFT code and BoltzTraP2 26.3.1", "known_error": "In our tests on 28 metals, its plasma frequencies missed the measured ones by 13% in the median and were mostly too high, most of all in the magnets Fe and FeSn, at 1.7 and 2.6 times the measured."}, "notes": ["BoltzTraP2 interpolated the bands from 240 irreducible k-points. The sums over the Fermi surface are at 300 K, without spin–orbit coupling. The plasma frequency is Drude's, unscreened. All electrons are taken to have one mean free path λ, which isn't calculated. Correlations that make electrons heavier are left out.", "In reality an actinide's 5f bands are much changed by spin–orbit coupling and by correlation, which are left out, so these figures are only a rough guide wherever those bands reach the Fermi level.", "These are the figures of the magnetic order that is given, and can change much with that order.", "The remaining notes are on the crystal's structure and ground state.", "A partly filled 5f shell has several states in r²SCAN, and a calculation can end in one that is up to 0.1 eV per atom above the lowest, with another gap and another ranking of the magnetic orders.", "The ground state's moments on uranium are the spins alone, without the orbital moments that spin–orbit coupling brings. The real moments on uranium, and their order, may be quite different, or they may vanish.", "r²SCAN puts the filled 5f levels of uranium too high and the empty ones too low, which can close a gap, and then makes its magnetic order unreliable.", "r²SCAN can give a metal moments that are too large, or that the real one lacks, and can choose the wrong order."], "caution": "Some of these results are doubtful; see the notes after them.", "structure": {"cell": {"a": 7.921, "b": 8.762, "c": 6.157}, "sites": [["Ni", "4a", 0, 0, 0], ["U", "4c", 0.1232, 0.25, 0.4274], ["Se", "4c", 0.4567, 0.25, 0.6366], ["Se", "8d", 0.1571, 0.5485, 0.6797]], "relaxed_in": "r²SCAN", "starting_structure": "a calculated one from the Materials Project"}, "values": {"plasma_frequency_eV": 0.22, "rms_fermi_velocity_1e5_m_per_s": 1.04, "resistivity_times_mean_free_path_1e-16_ohm_m2": null, "lowest_plasma_frequency_eV": 0.21, "highest_plasma_frequency_eV": 0.24, "resistivity_times_mean_free_path_along_best_axis_1e-16_ohm_m2": null, "resistivity_times_mean_free_path_along_worst_axis_1e-16_ohm_m2": null, "spin_polarisation_of_current_percent": 47}, "ground_state": {"method": "r²SCAN", "program": "dft", "energy_above_hull_meV_per_atom": 45, "magnetic_order": "ferromagnetic", "kind_of_order_is_decided_in_this_method": false}, "notes_on_the_results": {"notes": ["The plasma frequency is 0.24 eV along a, 0.22 along c and 0.21 along b, with a root mean square of 0.22.", "The resistivity times λ is 1000 × 10⁻¹⁶ Ω m² along a, 1200 along c and 1200 along b, with a harmonic mean of 1100. A product of over 999 isn't given as a value, since it is only rough, and the k-mesh's noise can make it far too low.", "The mean plasma frequency is 0.19 eV for the majority spin and 0.11 eV for the minority spin, which add in squares. In these sums the two spins have 0.03 and 0.01 states per eV and atom, with root-mean-square velocities of 0.99 and 1.25 × 10⁵ m/s. With one relaxation time, the current's spin polarisation is 47%, in favour of the majority spin.", "In this method it has few carriers, whose number rests on a slight overlap of the bands, so these figures are only rough.", "The remaining notes are on the crystal's structure and ground state.", "Another structure of this formula, one built by analogy with a form of MnUSe₃, in space group Cmcm, lies 27 meV per atom below the crystal.", "The magnetic order is undecided, since the lowest states are too close to rank with confidence.", "The ground state's bands, in r²SCAN, touch or overlap only slightly, and that functional can close a real gap.", "Spin–orbit coupling takes the ground state's density of states at the Fermi level from 0.08 to 0.14 per eV per atom."]}, "run_times": {"this_property": ["r²SCAN single point with band energies, 5 runs (20 atoms, 240 k-points, spin-polarised): from 69 s (bands at 42 k-points) to 2.6 min (bands at 320 k-points) on 16 vCPUs (AMD EPYC), summing to 10 min.", "BoltzTraP2, band interpolation and Boltzmann transport, 3 runs (20 atoms, 18 bands): from 3 s (42 irreducible k-points) to 4 s (240 irreducible k-points) on 4 vCPUs (AMD EPYC), summing to 10 s.", "Together these used 2.7 vCPU-hours."]}}